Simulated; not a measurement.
{"formula": "Na2Zn3(SeO3)4", "space_group": "C2/c", "property": "the gap in a hybrid made for molecules, with unscreened exchange at long range", "method": {"name": "a long-range corrected hybrid, starting from the crystal as relaxed in r²SCAN", "program": "dft", "settings": {"hybrid": "LC-wPBE"}, "run_in": "LC-ωPBE", "as_run": ["The DFT code calculated the crystal as relaxed in r²SCAN, with no atom moved, in LC-ωPBE, which has no exact exchange at short range and 100% at long range, on PBE."], "in_general": "CAM-B3LYP (Yanai et al., 2004) and LC-ωPBE (Vydrov and Scuseria, 2006) lack a crystal's screening. Spin–orbit coupling and zero-point motion are left out. Allowing for those, in our tests CAM-B3LYP's gaps were 1 to 3 eV too wide in semiconductors and main-group oxides, and LC-ωPBE's 4 to 5, reaching 5 and 7 with partly filled d shells. CAM-B3LYP was within about 1 eV in alkali halides and alkaline-earth fluorides. The DFT code gives the levels and the moments. Our own scripts find the band edges, taking levels between the k-mesh's points from a like hybrid of shorter range."}, "notes": ["The DFT code calculated the crystal as relaxed in r²SCAN, with no atom moved, in LC-ωPBE, which has no exact exchange at short range and 100% at long range, on PBE."], "structure": {"cell": {"a": 12.209, "b": 6.704, "c": 14.573, "beta": 90.2}, "sites": [["Na", "8f", 0.1266, 0.1345, 0.465], ["Zn", "4e", 0, 0.2315, 0.25], ["Zn", "8f", 0.0075, 0.3122, 0.868], ["Se", "8f", 0.1403, 0.33, 0.0682], ["Se", "8f", 0.1813, 0.1014, 0.7313], ["O", "8f", 0.0301, 0.4009, 0.14], ["O", "8f", 0.0679, 0.2107, 0.9845], ["O", "8f", 0.0982, 0.0879, 0.6368], ["O", "8f", 0.1274, 0.3088, 0.7808], ["O", "8f", 0.1283, 0.0892, 0.2964], ["O", "8f", 0.1752, 0.4515, 0.524]], "relaxed_in": "r²SCAN", "starting_structure": "a measured one from the Crystallography Open Database"}, "values": {"band_gap_by_LC-ωPBE_in_eV": 10.56}, "notes_on_the_results": {"notes": ["Band gap (LC-ωPBE): 10.56 eV, indirect, from the zone-boundary point k = (1, 0, 0) to a point near k = (0, 0.22, 0). The least direct gap is 10.71 eV, at a point near k = (0.88, 0, −0.3). r²SCAN's own gap is 4.09 eV, and its least direct gap is 4.21 eV. Here k is in the reciprocal axes of the conventional cell."]}, "run_times": {"this_calculation": ["LC-ωPBE single point (42 atoms, 9 k-points): 5.5 min on 16 vCPUs (Intel Xeon).", "The DFT code, double-range-separated hybrid single point with band energies (42 atoms, 9 k-points, bands at 8 k-points): 15 min on 16 vCPUs (Intel Xeon).", "Together these used 5.5 vCPU-hours."]}}